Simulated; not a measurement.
{"formula": "TiPO4", "space_group": "Cmcm", "property": "electric field gradients and quadrupole couplings", "method": {"name": "r²SCAN+U (U = 1.4 eV on Ti)", "program": "dft", "known_error": "In our tests on 74 crystals, none a known magnet or with a U, 83 quadrupole couplings lay typically 10% from the measured ones, but small ones can be far off, and in four salts with nearly degenerate d orbitals Fe's Mössbauer splittings were mostly 1.6 to 3 times too large."}, "notes": ["The gradients are for atoms at rest. Vzz is the tensor's principal value of largest size. A coupling is the size of eQVzz/h, for the isotope's tabulated quadrupole moment Q (Stone, IAEA, INDC(NDS)-0833, 2021). A site's number counts its element's sites in the structure's order.", "The gradients are those of the magnetic state, whose order, uneven filling of the orbitals or slight distortion can give a site a gradient or an asymmetry that the structure's symmetry forbids. Where it makes a site's atoms differ, the largest is given. An NQR line leaves out the hyperfine field of that order, which would split it.", "The remaining notes are on the crystal's structure and ground state.", "r²SCAN+U can choose the wrong magnetic order, or give one to a crystal that really has none.", "A U can give moments to a compound with one d electron that really has none, as it does the metal SrVO₃, and VO₂, whose ions really pair."], "caution": "Some of these results are doubtful; see the notes after them.", "values": {"sites": {"Ti": {"Vzz_1e21_V_per_m2": -4.54, "asymmetry": 0.54, "Vzz_axis": "at 49° to its shortest bond (to O)", "isotope": "49Ti", "quadrupole_coupling_size_MHz": 27.1, "highest_NQR_line_MHz": 5.63}, "P": {"Vzz_1e21_V_per_m2": 0.59, "asymmetry": 0.97}, "O1": {"Vzz_1e21_V_per_m2": 8.95, "asymmetry": 0.26, "isotope": "17O", "quadrupole_coupling_size_MHz": 5.54, "highest_NQR_line_MHz": 1.64}, "O2": {"Vzz_1e21_V_per_m2": 9.17, "asymmetry": 0.51, "isotope": "17O", "quadrupole_coupling_size_MHz": 5.68, "highest_NQR_line_MHz": 1.63}}}, "structure": {"cell": {"a": 5.304, "b": 7.935, "c": 6.434}, "sites": [["Ti", "4a", 0, 0, 0], ["P", "4c", 0, 0.3494, 0.25], ["O", "8f", 0, 0.2423, 0.0541], ["O", "8g", 0.2411, 0.4616, 0.25]], "relaxed_in": "r²SCAN+U (U = 1.4 eV on Ti)", "starting_structure": "a calculated one from the Open Quantum Materials Database"}, "ground_state": {"method": "r²SCAN+U", "program": "dft", "energy_above_hull_meV_per_atom": 0, "magnetic_order": "antiferromagnetic"}, "notes_on_the_results": {"notes": ["Where the asymmetry is near 1, Vzz's sign and axis say little.", "The remaining notes are on the crystal's structure and ground state.", "The crystal's relaxation began in space group Pnma with 48 atoms in the primitive cell, and ended within 0.03 Å of the higher symmetry of space group Cmcm.", "The electrons with a U may settle in several states, and this is the lowest that a search found in this cell."]}, "run_times": {"this_property": ["r²SCAN+U single point with electric field gradients (48 atoms, 72 k-points, spin-polarised): 56 s on 16 vCPUs (Intel Xeon)."]}}